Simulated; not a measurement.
{"formula": "MgSO3", "space_group": "P2_1/c", "property": "refractive index and optical absorption", "method": {"name": "r²SCAN by independent particles, moved to HSE06's gap, without excitons, local fields, phonons or spin–orbit coupling", "program": "dft", "known_error": "In our tests on 54 crystals with direct gaps over 1.2 eV, it missed the refractive index measured below the gap by 3% on average, while Abbe numbers were about a quarter too high, and absorption near the edge was often only half the measured."}, "notes": ["The onsets share the error of HSE06's gap. In our tests on 19 crystals other than halides to which it gave over 6 eV, HSE06 missed the measured gap, mostly an edge of absorption, by 0.65 eV on average, and was usually too narrow.", "Coordinates of k are in the reciprocal axes of the conventional cell.", "The remaining notes are on the crystal's structure and ground state.", "The gap in r²SCAN is typically 20 to 30% too narrow, by our tests."], "caution": "The crystal's structure or ground state is in some doubt; see the notes after the results.", "values": {"refractive_index_at_long_wavelengths": 1.67, "electronic_permittivity": 2.79, "refractive_index_at_589_nm": 1.69, "refractive_index_at_589_nm_by_polarisation": {"at 3° from c": 1.66, "along b": 1.67, "nearly perpendicular to the bc plane": 1.74}, "birefringence_at_long_wavelengths": 0.076, "birefringence_at_589_nm": 0.079, "abbe_number": 55, "onset_of_direct_absorption_at_1_per_μm_eV": 6.49, "onset_above_band_gap_eV": 0.04, "onset_of_direct_absorption_at_10_per_μm_eV": 6.82, "direct_absorption_at_589_nm_per_μm": 0, "efficiency_of_an_ideal_solar_cell_0.5_μm_thick_by_direct_absorption_percent": 0.0}, "structure": {"cell": {"a": 5.277, "b": 11.955, "c": 8.05, "beta": 100.6}, "sites": [["Mg", "4e", 0.1046, 0.2458, 0.1597], ["Mg", "4e", 0.3396, 0.5779, 0.1162], ["S", "4e", 0.0761, 0.5182, 0.7426], ["S", "4e", 0.5076, 0.1764, -0.0053], ["O", "4e", 0.0428, 0.5996, 0.2595], ["O", "4e", 0.1078, 0.0805, 0.6597], ["O", "4e", 0.2547, 0.2395, 0.925], ["O", "4e", 0.3272, 0.5131, 0.8732], ["O", "4e", 0.2772, 0.7338, 0.9907], ["O", "4e", 0.4604, 0.161, 0.1766]], "relaxed_in": "r²SCAN", "starting_structure": "a calculated one from the Alexandria database"}, "ground_state": {"method": "r²SCAN", "program": "dft", "energy_above_hull_meV_per_atom": 91, "magnetic_order": "none"}, "notes_on_the_results": {"notes": ["Every transition is moved up by 1.10 eV, which makes the least direct gap 6.45 eV, as in HSE06. That is also its band gap.", "The transition across r²SCAN's least direct gap, at a point near k = (0, 0.22, 0), is weak: its Kane energy 2|p|²/m is 0.19 eV, as a mean over polarisations. That is summed over the 2 transitions within about 0.03 eV of the lowest. The first transition at that point whose mean Kane energy is 1 eV or more lies 1.07 eV higher.", "Some polarisation reaches 1 per μm at 6.45 eV, and at 6.61 eV all of them do, a spread of 0.16 eV. The first polarisation lies at 39° from c and the last at 27° from a, 88° apart.", "Up to 13 eV, the mean ε₂, smoothed by 0.1 eV, has peaks of 2.6 at 7.8 eV, 2.6 at 8.5 eV and 2.2 at 10.6 eV.", "The remaining notes are on the crystal's structure and ground state.", "The crystal's relaxation moved far from the starting structure.", "Another structure of this formula, one from the Materials Project in space group R-3, lies 15 meV per atom below the crystal."]}, "run_times": {"this_property": ["HSE06 single point with band energies (40 atoms, 12 k-points, bands at 8 k-points): 82 s on 16 vCPUs (Intel Xeon).", "r²SCAN single point with independent-particle optics (40 atoms, 40 k-points, 20-point k-mesh for the optics, 247 bands, k·p interpolation between the k-points): 32 s on 16 vCPUs (AMD EPYC).", "r²SCAN single point with independent-particle optics (40 atoms, 40 k-points, 1 k-point for the optics, 72 empty bands): 20 s on 16 vCPUs (AMD EPYC).", "Together these used 36 vCPU-minutes."]}}